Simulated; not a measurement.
{"formula": "Pd8BiSb2", "space_group": "P-1", "property": "electric field gradients and quadrupole couplings", "method": {"name": "r²SCAN", "program": "our DFT code", "known_error": "In our tests on 74 crystals, 83 quadrupole couplings of various elements lay typically 10% from the measured ones, and within 25% four times in five, though small ones can be far off."}, "notes": ["The gradients are for atoms at rest. Vzz is the tensor's principal value of largest size. A coupling is the size of eQVzz/h, for the isotope's tabulated quadrupole moment Q (Stone, IAEA, INDC(NDS)-0833, 2021, and for Bi arXiv:2503.19488). A site's number counts its element's sites in the structure's order. The gradients are calculated with harder PAW data than usual, which can change the gradients at elements other than Bi by about a tenth.", "Spin–orbit coupling is left out, which can move the gradients at and beside Bi and Sb. In our tests it moved some heavy elements' by next to nothing, and Bi's in Bi₂Se₃ by over half."], "caution": "Some of these results are doubtful; see the notes after them.", "structure": {"cell": {"a": 4.892, "b": 5.773, "c": 7.613, "alpha": 108.57, "beta": 105.94, "gamma": 96.57}, "sites": [["Pd", "2i", 0.1951, 0.9465, 0.3799], ["Pd", "2i", 0.2026, 0.4519, 0.3549], ["Pd", "2i", 0.2722, 0.6272, 0.026], ["Pd", "2i", 0.372, 0.8723, 0.7606], ["Bi", "1a", 0, 0, 0], ["Sb", "2i", 0.2981, 0.3574, 0.6813]], "relaxed_in": "r²SCAN", "starting_structure": "a calculated one from the Alexandria database"}, "values": {"sites": {"Pd1": {"Vzz_1e21_V_per_m2": 3.69, "asymmetry": 0.4, "isotope": "105Pd", "quadrupole_coupling_size_MHz": 58.9, "highest_NQR_line_MHz": 17.2}, "Pd2": {"Vzz_1e21_V_per_m2": 2.78, "asymmetry": 0.64, "isotope": "105Pd", "quadrupole_coupling_size_MHz": 44.3, "highest_NQR_line_MHz": 12.4}, "Pd3": {"Vzz_1e21_V_per_m2": -4.56, "asymmetry": 0.15, "isotope": "105Pd", "quadrupole_coupling_size_MHz": 72.8, "highest_NQR_line_MHz": 21.7}, "Pd4": {"Vzz_1e21_V_per_m2": 2.63, "asymmetry": 0.66, "isotope": "105Pd", "quadrupole_coupling_size_MHz": 42.0, "highest_NQR_line_MHz": 11.8}, "Bi": {"Vzz_1e21_V_per_m2": 40.5, "asymmetry": 0.91, "Vzz_axis": "at 84° to its shortest bond (to Pd)", "isotope": "209Bi", "quadrupole_coupling_size_MHz": 413, "highest_NQR_line_MHz": 64.0}, "Sb": {"Vzz_1e21_V_per_m2": -9.67, "asymmetry": 0.65, "isotope": "121Sb", "quadrupole_coupling_size_MHz": 127, "highest_NQR_line_MHz": 35.6}}}, "ground_state": {"method": "r²SCAN", "program": "our DFT code", "energy_above_hull_meV_per_atom": 11, "magnetic_order": "none"}, "notes_on_the_results": {"notes": ["By Löwdin's projections, Bi's p orbital along the axis of Vzz holds 0.95 electrons, and the two across it 1.10 each on average. These counts move charge from anions to cations, so they compare only between sites with like neighbours, and to about 0.03 electron. In our tests an imbalance of under 0.2 electron followed the gradient poorly.", "The gradient at Pd1, Pd2, Pd3 and Pd4 is what is left of large parts that cancel. In our repeats of gradients over 0.3 × 10²¹ V/m² that passed our other checks, our DFT code's and VASP's sizes differed by over a quarter at 3 of 36 sites of Pd and 12 of 55 of Pt.", "At Pd1, Pd2, Pd3, Pd4 and Sb, a coarser mesh of k-points may change the gradient by up to a quarter, or by 0.04 × 10²¹ V/m² where it is small.", "Where the asymmetry is near 1, Vzz's sign and axis say little."]}, "run_times": {"this_property": ["Our DFT code, r²SCAN single point with electric field gradients, 2 runs (11 atoms, 800 eV cutoff): 64 s (560 k-points) and 2.2 min (1,080 k-points) on 16 vCPUs (AMD EPYC).", "Our DFT code, r²SCAN single point (11 atoms, 560 k-points): 40 s on 16 vCPUs (AMD EPYC).", "Together these used 62 vCPU-minutes."]}}